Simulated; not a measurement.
{"formula": "Ba2Sn3O8", "space_group": "C2/m", "property": "point defect", "of": {"defect": "interstitial Ba"}, "method": {"name": "HSE06 supercell at one k-point, with the atoms held where r²SCAN left them after a search in PBEsol, and corrected for its size", "program": "VASP 6.6.1, with our DFT code for the band gap and the permittivities, and pydefect 0.10.1 for the correction", "known_error": "This sort of defect wasn't checked systematically, but donors' levels deeper than 0.1 eV were 0.3 eV from measured ones on average, and anion vacancies' 0.5 eV."}, "notes": ["Charges from +2 to 0 were calculated, in a supercell of 65 atoms whose images lie 10.2 Å apart. There, at one mean-value k-point, away from Γ, VASP relaxed seven defect structures with PBEsol, and then, with r²SCAN, the best at each charge that the defect held. A relaxation stops, often at its first step in the second functional, once it is predicted to gain under 4 meV more in the first or 8 meV in the second, and that gain is counted. One that runs out of steps may have up to 50 meV left. The size correction (after Kumagai and Oba) uses a static permittivity of 9.3 to 10.4 by axis.", "Only its likeliest places were calculated, so a lower one may have been missed. Only the nearest neighbours are listed, so longer bonds may be left out.", "The remaining notes are on the crystal's structure and ground state.", "The gap in r²SCAN is typically 20 to 30% too narrow, by our tests."], "caution": "Some of these results are doubtful; see the notes after them.", "structure": {"cell": {"a": 12.628, "b": 6.49, "c": 5.475, "beta": 110.01}, "sites": [["Ba", "4i", 0.2822, 0, 0.832], ["Sn", "2a", 0, 0, 0], ["Sn", "4h", 0, 0.2594, 0.5], ["O", "4i", 0.0914, 0, 0.4031], ["O", "4i", 0.3966, 0, 0.5215], ["O", "8j", 0.0929, 0.2169, 0.8853]], "relaxed_in": "r²SCAN", "starting_structure": "a calculated one, made by putting other elements into a structure from the Materials Project or the Crystallography Open Database and relaxing it with the learned potential PET-OMat"}, "values": {"host_band_gap_eV": 3.87, "stable_charges": null, "transition_levels": [{"charges": "+2/+1", "above_valence_band_eV": null, "below_conduction_band_eV": null}, {"charges": "+1/0", "above_valence_band_eV": null, "below_conduction_band_eV": null}]}, "ground_state": {"method": "r²SCAN", "program": "our DFT code", "energy_above_hull_meV_per_atom": 46, "magnetic_order": "none"}, "notes_on_the_results": {"notes": ["VASP then ran HSE06 on two of the defect's structures and on the perfect cell, with the atoms held. Those are the states that were stable in r²SCAN or might become so, and the hybrid hasn't tested any other charge. The valence-band top is the perfect cell's highest level, moved by r²SCAN's step from its k-point to the true top, and the gap of 3.9 eV is HSE06's by our DFT code. These values leave out spin–orbit coupling, which hardly changes the ground state's gap.", "As the Fermi level rises through the gap, the defect's charge seems to go from +2 to +1, then 0. (+2/+1) isn't settled: at a charge of +1, the study in r²SCAN, with self-interaction taken out, traps its electron, and the hybrid binds it less than that study does, and by under 0.6 eV if at all, on a structure from that study. (+1/0) isn't settled: at a charge of +1, the study in r²SCAN, with self-interaction taken out, traps its electron, and the hybrid binds it less than that study does, and by under 0.6 eV if at all, on a structure from that study. It isn't known whether the defect can turn negative.", "Counting from the valence-band top, the study from r²SCAN's energies, in the same gap, has (+2/+1) at 3.50 eV; (+1/0) not settled. That study's energy at a charge of +1 isn't plain r²SCAN's, whose self-interaction tends to spread a carrier. The trapped electron's energy is taken from its orbital, as calculated in the same structure without that carrier. Not all of that study's levels are settled.", "At a charge of +2, it has 6 O at 2.49 to 2.77 Å, and one Ba atom has moved 1.6 Å away from it.", "With self-interaction taken out, the study in r²SCAN traps an electron 0.37 eV from the conduction-band bottom, at a charge of +1. Methods can differ by half an eV or more on such a carrier, even on one structure.", "These further numbers aren't settled. A state at a charge of +1 isn't counted, since a carrier is bound less than in r²SCAN with its self-interaction taken out. If it is counted, then by HSE06's own states, at +2 and +1, (+2/+1) lies 0.17 eV inside the conduction band.", "HSE06 often makes so wide a gap too narrow, by a few tenths of an eV or, in the widest, by over 2 eV, so levels may lie further from one edge or both than is given, and one just inside the true gap may be missed."]}, "run_times": {"this_property": ["Our DFT code, r²SCAN single point (13 atoms, 48 k-points): 6 s on 4 vCPUs (AMD EPYC 9R45).", "Our DFT code, HSE06 single point with band energies (13 atoms, 48 k-points, bands at 3 k-points): 82 s on 16 vCPUs (AMD EPYC).", "Our DFT code, r²SCAN single point with band energies (13 atoms, 100 k-points, bands at 4 k-points): 16 s on 4 vCPUs (AMD EPYC).", "Our DFT code, r²SCAN DFPT Γ-point phonons, permittivity and Born charges with their ground state (13 atoms, 48 k-points, further k-points of its own for the field's response): 29 s on 16 vCPUs (AMD EPYC).", "pydefect, finite-size charge corrections, 15 runs: 2 to 5 s each on 4 vCPUs, summing to 42 s.", "Its runs, timed or not, include those on the perfect crystal, and the semilocal search for the defect's structures."]}}